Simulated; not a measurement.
{"formula": "VPd6Al", "space_group": "P4/mmm", "property": "magnetic moments under pressure", "method": {"name": "r²SCAN, from cells of slightly less and more volume with the shape and atoms relaxed, at 0 K", "program": "dft", "known_error": "In our tests of r²SCAN on three strongly magnetic metals, the net moment's fall with pressure was within 12% of the measured one in two of them, but three times too small in YFe₂, and in 29 crystals whose d ln m/d ln V was 1 or more, another meta-GGA found no magnetic order in half, and typically differed by a factor of two in the rest."}, "notes": ["The remaining notes are on the crystal's structure and ground state.", "r²SCAN can give a metal moments that are too large, or that the real one lacks, and can choose the wrong order."], "values": {"log_moment_slope_with_log_volume": 1.93, "hydrostatic_bulk_modulus_GPa": 186}, "structure": {"cell": {"a": 3.866, "c": 7.754}, "sites": [["V", "1a", 0, 0, 0], ["Pd", "1c", 0.5, 0.5, 0], ["Pd", "1d", 0.5, 0.5, 0.5], ["Pd", "4i", 0, 0.5, 0.2488], ["Al", "1b", 0, 0, 0.5]], "relaxed_in": "r²SCAN", "starting_structure": "a calculated one from the Alexandria database"}, "ground_state": {"method": "r²SCAN", "program": "dft", "energy_above_hull_meV_per_atom": 2, "magnetic_order": "antiferromagnetic"}, "notes_on_the_results": {"notes": ["With 2% less and more volume (steps of 0.02 in ln V), and the shape and atoms relaxed, in the same magnetic order, the pressure changes by +3.91 and −3.51 GPa, which is a bulk modulus of 186 GPa. Each 1% of volume changes a by 0.32% and c by 0.35%.", "The integral of the spin density's size, which is 0.25 μB per atom, changes by −3.91% when squeezed and by +3.81% when stretched, so d ln m/d ln V is 1.93."]}, "run_times": {"this_property": ["r²SCAN relaxation in a fixed cell, 5 runs (16 atoms, 392 k-points, spin-polarised): from 24 s (1 step) to 42 s (3 steps) on 16 vCPUs (AMD EPYC), summing to 2.6 min."]}}